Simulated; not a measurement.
{"formula": "TeSe5", "space_group": "C2", "property": "Seebeck coefficient against doping and temperature", "of": {"carriers": "electrons"}, "method": {"name": "Boltzmann equation at a constant relaxation time, on HSE06's bands with spin–orbit coupling, as our own script fitted them to its levels and r²SCAN's", "program": "The DFT code and BoltzTraP2 26.3.1", "known_error": "In our tests on 16 doped crystals with gaps under 1 eV in r²SCAN, it missed 66 measured coefficients by 20 μV/K in the median, and nine in ten by under 70. Our checks add no k-points between the lines that a note describes, so a value can occasionally be off by several times what they show, above all where many bands cross near an edge, as in a supercell."}, "notes": ["Each mass is that of one parabolic band with as many electrons and the same conductivity or Seebeck coefficient.", "The values without an axis are for grains of all orientations side by side. In so low a symmetry the axes are the conductivity's principal ones, which are found anew at each doping and temperature.", "While one sign of carrier conducts, the coefficient depends on how the relaxation time changes with energy, and not on its length. The second set of values has scattering in proportion to the density of states, which in doped crystals missed measurements by more, nearly always falling short, and sometimes had the wrong sign.", "Doping only moves the Fermi level in the static crystal's bands, which is crude at 10²¹ per cm³. Phonon drag and polarons are left out, and whether the crystal can be so doped or so heated isn't calculated.", "The remaining notes are on the crystal's structure and ground state.", "Without spin–orbit coupling, a narrow gap in r²SCAN+rVV10 of a compound of Sb, Te, Hg or Tl can be too wide as well as too narrow."], "values": {"net_doping_per_cm3": [1e+18, 1e+19, 1e+20, 1e+21], "seebeck_coefficient_microvolt_per_K": {"300 K": [-355, -172, -70, -46], "600 K": [-477, -287, -148, -88], "900 K": [-582, -390, -224, -123]}, "seebeck_coefficient_with_scattering_by_density_of_states_microvolt_per_K": {"300 K": [-297, -118, 7, 15], "600 K": [-389, -197, -34, 21], "900 K": [-462, -266, -87, 17]}, "seebeck_coefficient_by_axis_microvolt_per_K": {"best conducting": {"300 K": [-360, -176, -67, -49], "600 K": [-478, -287, -143, -92], "900 K": [-580, -387, -220, -126]}, "second": {"300 K": [-352, -169, -67, -38], "600 K": [-473, -283, -146, -78], "900 K": [-580, -388, -231, -112]}, "third": {"300 K": [-348, -167, -79, -48], "600 K": [-480, -292, -161, -93], "900 K": [-589, -397, -224, -127]}}, "conductivity_over_relaxation_time_1e18_per_ohm_m_s": {"300 K": [0.13, 1.2, 9.1, 42], "600 K": [0.1, 0.97, 7.6, 40], "900 K": [0.072, 0.7, 6.0, 37]}, "conductivity_over_relaxation_time_by_axis_1e18_per_ohm_m_s": {"best conducting": {"300 K": [0.19, 1.8, 14, 59], "600 K": [0.15, 1.5, 12, 58], "900 K": [0.11, 1.1, 9.0, 54]}, "second": {"300 K": [0.099, 0.94, 6.7, 37], "600 K": [0.077, 0.74, 5.7, 33], "900 K": [0.054, 0.53, 4.5, 29]}, "third": {"300 K": [0.092, 0.86, 6.2, 31], "600 K": [0.072, 0.7, 5.6, 30], "900 K": [0.053, 0.52, 4.5, 28]}}, "undoped_seebeck_coefficient_microvolt_per_K": {"600 K": -133, "900 K": 32}, "undoped_seebeck_coefficient_with_scattering_by_density_of_states_microvolt_per_K": {"600 K": -988, "900 K": -593}, "undoped_seebeck_coefficient_by_axis_microvolt_per_K": {"best conducting": {"600 K": -78, "900 K": 85}, "second": {"600 K": -192, "900 K": -17}, "third": {"600 K": -194, "900 K": -38}}, "undoped_conductivity_over_relaxation_time_1e18_per_ohm_m_s": {"600 K": 3.5e-05, "900 K": 0.0043}, "undoped_conductivity_over_relaxation_time_by_axis_1e18_per_ohm_m_s": {"best conducting": {"600 K": 5.5e-05, "900 K": 0.0069}, "second": {"600 K": 2.6e-05, "900 K": 0.0031}, "third": {"600 K": 2.4e-05, "900 K": 0.003}}, "undoped_carriers_of_each_sign_per_cm3": {"600 K": 200000000000000.0, "900 K": 3.1e+16}, "fermi_level_above_the_conduction_band_bottom_eV": {"300 K": [-0.04, 0.04, 0.18, 0.39], "600 K": [-0.15, -0.02, 0.14, 0.36], "900 K": [-0.3, -0.12, 0.08, 0.33]}, "conductivity_mass_in_electron_masses": {"300 K": [0.22, 0.23, 0.31, 0.66], "600 K": [0.28, 0.29, 0.37, 0.7], "900 K": [0.39, 0.4, 0.47, 0.77]}, "seebeck_mass_in_electron_masses": {"300 K": [0.34, 0.35, 0.52, 1.5], "600 K": [0.44, 0.46, 0.64, 1.6], "900 K": [0.67, 0.69, 0.85, 1.5]}, "highest_power_factor_over_relaxation_time_1e10_W_per_m_K2_s": {"300 K": 8.9, "600 K": 31, "900 K": 55}, "doping_at_that_power_factor_per_cm3": {"300 K": 1e+21, "600 K": 1e+21, "900 K": 1e+21}, "seebeck_coefficient_at_that_power_factor_microvolt_per_K": {"300 K": -46, "600 K": -88, "900 K": -123}, "with_a_coefficient_of_at_least_100_microvolt_per_K": {"highest_power_factor_over_relaxation_time_1e10_W_per_m_K2_s": {"300 K": 3.8, "600 K": 27}, "doping_at_that_power_factor_per_cm3": {"300 K": 3e+19, "600 K": 6e+20}, "seebeck_coefficient_at_that_power_factor_microvolt_per_K": {"300 K": -114, "600 K": -100}}, "gap_of_these_bands_eV": 1.3}, "structure": {"cell": {"a": 7.542, "b": 4.278, "c": 10.382, "beta": 90.66}, "sites": [["Te", "2a", 0, 0, 0], ["Se", "2b", 0, 0.9516, 0.5], ["Se", "4c", 0.1146, 0.6126, 0.3391], ["Se", "4c", 0.1149, 0.6164, 0.824]], "relaxed_in": "r²SCAN+rVV10", "starting_structure": "a calculated one, made by putting other elements into a structure from the Materials Project or the Crystallography Open Database and relaxing it with the learned potential PET-OMat"}, "ground_state": {"method": "r²SCAN+rVV10", "program": "dft", "energy_above_hull_meV_per_atom": 1, "magnetic_order": "none"}, "notes_on_the_results": {"notes": ["The bands are r²SCAN's, corrected by a fit to HSE06's own levels at 52 k-points. Near the edges the fit misses a point that is left out of it by about 5 meV, on average.", "The bands have a gap of 1.30 eV.", "Within 0.3 eV of their bottom, the conduction bands have minima at a point near k = (0.99, 0.32, 0) (2 valleys) and at Γ (one valley, 0.21 eV higher). Here k is in the reciprocal axes of the conventional cell. Valleys with a barrier of under 15 meV between them count as one. Where two bands cross, the interpolation can make the crossing look like a valley.", "The sums count the calculated bands' states within 1.2 eV of the band edges, with BoltzTraP2's limit on the Fermi function's argument (fd._FD_XMAX) set to 60. For the second set, our script finds the mean squared velocity at each energy in bins of 0.005 meV, on up to eight randomly shifted k-meshes.", "BoltzTraP2 interpolated the bands from 4,756 k-points that symmetry leaves distinct, and misses further points near the edges by about 3 meV. The crystal's lattice planes lie up to 10.4 Å apart, so each k-point near a band edge was put on a line of 16 across the zone, at right angles to those planes. As a check, the sums were repeated with lines of half as many, and with a Fourier series that is smoother from one line to the next, each time with other random shifts. That changes the given tables of Seebeck coefficients and conductivities by 4% or less, with a coefficient's size taken as at least 86 μV/K and at most 500.", "The undoped values hang on the gap, and the coefficient above all on the assumption that electrons and holes have the same relaxation time. At 900 K the two sets disagree even in its sign, so the bands alone don't settle it. At 600 and 900 K they hold only for a perfect crystal, since a real one's defects can outnumber so few carriers. At 300 K so few carriers cross the gap that they aren't given.", "The highest power factor is sought among the dopings of 10¹⁷ to 10²¹ per cm³ that give the coefficient the carriers' own sign, and leave the Fermi level within 0.5 eV of the gap. At 300, 600 and 900 K it is still rising at one of those limits. At 300 and 600 K its coefficient is under 100 μV/K in size, so the carriers' own conduction of heat would leave a poor thermoelectric.", "The remaining notes are on the crystal's structure and ground state.", "The crystal's relaxation began in space group P1 with 6 atoms in the primitive cell, and ended within 0.03 Å of the higher symmetry of space group C2."]}, "run_times": {"this_property": ["r²SCAN single point, 2 runs (6 atoms): 14 s (60 k-points) and 28 s (252 k-points) on 4 vCPUs (Intel Xeon).", "r²SCAN single point with band energies, 4 runs (6 atoms, 60 k-points): from 8 s (bands at 15 k-points) to 53 s (bands at 166 k-points) on 4 vCPUs, summing to 93 s.", "r²SCAN+SOC single point with band energies, 38 runs (6 atoms, 60 k-points): from 12 s (bands at 14 k-points) to 2.2 min (bands at 141 k-points) on 16 vCPUs, summing to 40 min.", "Gaussian-process model of a hybrid's correction to the bands, 3 runs: 2 s each on 4 vCPUs (AMD EPYC), summing to 6 s.", "HSE06+SOC single point with band energies, 2 runs (6 atoms, 24 k-points, light settings): 2.4 min (bands at 17 k-points) and 3.1 min (bands at 21 k-points) on 16 vCPUs (AMD EPYC).", "BoltzTraP2, band interpolation and Boltzmann transport, 2 runs (6 atoms, 18 bands, 4,756 irreducible k-points): 4.2 to 5.3 min each on 16 vCPUs (AMD EPYC).", "BoltzTraP2, band interpolation and Boltzmann transport (6 atoms, 18 bands, 2,380 irreducible k-points): 1.8 min on 4 vCPUs (AMD EPYC).", "BoltzTraP2, band interpolation and search for valleys (6 atoms, 18 bands, 668 irreducible k-points): 12 s on 4 vCPUs (AMD EPYC).", "Together these used 15 vCPU-hours."]}}